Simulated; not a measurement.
{"formula": "KCoF3", "space_group": "Pm-3m", "property": "the optical frequencies, with the atoms that move in each", "method": {"name": "lattice dynamics at Γ, starting from the crystal as relaxed in BLYP", "program": "our DFT code", "run_in": "BLYP", "as_run": ["Our DFT code calculated the vibrations at Γ by perturbation theory in BLYP, for the relaxed crystal, in its magnetic order and averaged over that order's domains."], "in_general": "The harmonic frequencies at the zone centre of the primitive cell are calculated in the ground state's own method and magnetic order, for a metal or an insulator. They leave out the longitudinal shift, anharmonicity and the rest of the zone, so they can't show that a crystal is stable. Against 15 or more crystals' measurements, r²SCAN's and HSE06's highest frequency was typically 2 or 3% off, more if soft. Our DFT code gives the force constants, or VASP the forces on displaced atoms, from which our own scripts take them. The scripts impose the crystal's symmetry and the acoustic sum rule, and find the modes."}, "notes": ["Our DFT code calculated the vibrations at Γ by perturbation theory in BLYP, for the relaxed crystal, in its magnetic order and averaged over that order's domains."], "structure": {"cell": {"a": 4.154}, "sites": [["K", "1a", 0, 0, 0], ["Co", "1b", 0.5, 0.5, 0.5], ["F", "3c", 0, 0.5, 0.5]], "relaxed_in": "BLYP", "starting_structure": "a measured one from the Crystallography Open Database"}, "values": {"lowest_optical_vibration_at_Γ_in_cm⁻¹": 111, "highest_vibration_at_Γ_without_the_longitudinal_shift_in_cm⁻¹": 365}, "notes_on_the_results": {"notes": ["Optical vibrations at Γ in cm⁻¹, each with the element that has the largest share of its kinetic energy: 111 (×3, 74% K), 155 (×3, 100% F), 205 (×3, 59% F), 365 (×3, 88% F). In a polar crystal these are the transverse frequencies.", "Each element's frequency in cm⁻¹, if one of its atoms moved in every primitive cell, all in step, with the other atoms held, as a root mean square over sites and directions: K 97, Co 185 and F 236. The root mean square of all the frequencies at Γ, with the three acoustic ones as zero, is 206 cm⁻¹."]}, "run_times": {"this_calculation": ["Our DFT code, BLYP DFPT Γ-point phonons with their ground state (10 atoms, 320 k-points, spin-polarised): 2.8 min on 16 vCPUs (AMD EPYC)."]}}